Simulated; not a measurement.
{"formula": "BaAlGeF", "space_group": "P4/nmm", "property": "core-level binding energy in X-ray photoemission", "of": {"line": "Ge 3d5/2"}, "method": {"name": "HSE06 without the valence electrons' spin–orbit coupling, with a core electron lifted to the Fermi level on one atom in a supercell of 64 atoms, and the valence electrons relaxed (ΔSCF)", "program": "dft", "known_error": "In our tests without moments, this calculation in HSE06 put 15 measured lines of elements past Ti too low by 0.4 to 2.8 eV, so only differences between one element's crystals should be set against measurements."}, "notes": ["The energies are the calculation's own, with no measured line to set their scale. In the supercell, the DFT code's search for a lower state of the electrons was off. Satellites, vibrations and surfaces are left out."], "caution": "The crystal's structure or ground state is in some doubt; see the notes after the results.", "values": {"binding_energy_from_the_fermi_level_eV": 27.88, "counted_from": "the Fermi level"}, "structure": {"origin_choice": 2, "cell": {"a": 4.227, "c": 9.894}, "sites": [["Ba", "2c", 0.25, 0.25, 0.3418], ["Al", "2a", 0.75, 0.25, 0], ["Ge", "2c", 0.25, 0.25, 0.8452], ["F", "2b", 0.75, 0.25, 0.5]], "relaxed_in": "r²SCAN", "starting_structure": "a calculated one from the Materials Project"}, "ground_state": {"method": "r²SCAN", "program": "dft", "energy_above_hull_meV_per_atom": 0, "magnetic_order": "none"}, "notes_on_the_results": {"notes": ["The same calculation in plain r²SCAN gives 28.77 eV. Part of that difference is the core's own, and alike in all of the element's crystals.", "The energies include −0.06 eV, by which a finer search of the k-points moves their zero in the ground state's own functional.", "The remaining notes are on the crystal's structure and ground state.", "The ground state's bands, in r²SCAN, touch or overlap only slightly, and that functional can close a real gap."]}, "run_times": {"this_property": ["HSE06 single point (8 atoms, 128 k-points): 24 s on 16 vCPUs (AMD EPYC).", "HSE06 ΔSCF core-level binding energy from a ground state and a spin-polarised core-hole run (64 atoms, 16 k-points): 28 min on 32 vCPUs (Intel Xeon).", "r²SCAN single point (8 atoms, 128 k-points): 10 s on 4 vCPUs (AMD EPYC).", "r²SCAN ΔSCF core-level binding energy from a ground state and a spin-polarised core-hole run (64 atoms, 16 k-points): 3.4 min on 16 vCPUs (AMD EPYC).", "Together these used 16 vCPU-hours."]}}